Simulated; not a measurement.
{"formula": "Sr3MgPdO6", "space_group": "R-3c", "property": "dielectric response", "method": {"name": "r²SCAN perturbation theory, at 0 K", "program": "dft", "known_error": "In our tests against measurements, in r²SCAN, electronic permittivities under 5, in transition metals' compounds, were typically 10% off (4 crystals), and static ones under 20 were 4% off (85, mostly measured at room temperature)."}, "notes": ["The indices and the reflectance, at normal incidence, hold well below the gap and above the vibrations, and the polarisability is by Clausius and Mossotti's relation. A single permittivity is a mean over directions, and the single index and the reflectance follow from the mean electronic permittivity. The principal indices are listed lowest first, and the birefringence is their spread.", "Tensors have x along a and y in the plane of a and b, and a Born tensor is that of the atom at its site's listed position, with a row for each direction of the field.", "The listed frequencies are harmonic, at Γ and transverse, with each degenerate set given once. Stability away from Γ wasn't calculated.", "The remaining notes are on the crystal's structure and ground state.", "In our tests on compounds of Rh, Ir, Pd, Pt or Au with oxygen or a halogen, the gap in r²SCAN was typically 30 to 50% narrower than HSE06's, which may itself be too wide."], "structure": {"cell": {"a": 9.635, "c": 11.014}, "sites": [["Sr", "18e", 0.3667, 0, 0.25], ["Mg", "6a", 0, 0, 0.25], ["Pd", "6b", 0, 0, 0], ["O", "36f", 0.0218, 0.1726, 0.3851]], "relaxed_in": "r²SCAN", "starting_structure": "a guess, made by putting other elements into another crystal's structure, and relaxing or resizing it with learned potentials"}, "values": {"static_permittivity": 12.1, "electronic_permittivity": 4.38, "ionic_permittivity": 7.68, "refractive_index": 2.09, "principal_refractive_indices": [2.07, 2.07, 2.142], "birefringence": 0.072, "reflectance_below_the_gap": 0.125, "electronic_polarisability_Å3_per_formula_unit": 18.7, "static_permittivity_tensor": [[11.9, 0, 0], [0, 11.9, 0], [0, 0, 12.3]], "electronic_permittivity_tensor": [[4.28, 0, 0], [0, 4.28, 0], [0, 0, 4.59]], "born_charges_e": [{"site": "Sr", "mean": 2.63, "tensor": [[2.71, 0, 0], [0, 2.91, 0.38], [0, 0.35, 2.28]]}, {"site": "Mg", "mean": 1.87, "tensor": [[1.26, 0, 0], [0, 1.26, 0], [0, 0, 3.11]]}, {"site": "Pd", "mean": 2.22, "tensor": [[2.01, -0.03, 0], [0.03, 2.01, 0], [0, 0, 2.64]]}, {"site": "O", "mean": -2.0, "tensor": [[-1.65, 0.44, -0.24], [0.33, -2.24, 0.59], [-0.4, 0.81, -2.1]]}], "infrared_active_frequencies_cm-1": [124, 127, 147, 155, 180, 196, 267, 272, 320, 349, 356, 380, 397, 404, 527, 531, 573], "permittivity_that_each_adds": [0.0, 0.11, 0.92, 0.08, 1.83, 1.94, 0.0, 0.0, 0.01, 0.23, 1.0, 0.0, 0.32, 0.09, 0.46, 0.11, 0.57], "other_optical_frequencies_cm-1": [118, 122, 124, 147, 171, 176, 178, 211, 217, 220, 224, 234, 299, 300, 317, 352, 388, 391, 428, 470, 565, 567, 587, 607, 616], "highest_polar_longitudinal_frequency_cm-1": 650}, "ground_state": {"method": "r²SCAN", "program": "dft", "energy_above_hull_meV_per_atom": 0, "magnetic_order": "none"}, "notes_on_the_results": {"notes": ["Of the 7.68 that the ions add to the mean permittivity, 1.94 comes from the vibration at 196 cm⁻¹ (kinetic energy 64% Sr, 19% Pd and 16% O), 1.83 from that at 180 cm⁻¹ (40% Sr, 40% Pd and 20% O) and 1.00 from that at 356 cm⁻¹ (83% Mg and 14% O). The lowest vibration that adds 0.1 or more is at 127 cm⁻¹ (90% Sr), and adds 0.11. The polar vibrations' mean frequency, weighted by what each adds and taken over inverse squares, is 209 cm⁻¹.", "The lowest optical vibration's kinetic energy is 99% Sr, and the highest one's 100% O.", "The structure's symmetry forbids piezoelectricity."]}, "run_times": {"this_property": ["r²SCAN DFPT Γ-point phonons, permittivity and Born charges with their ground state (22 atoms, 54 k-points, further k-points of its own for the field's response): 49 s on 16 vCPUs (AMD EPYC)."]}}